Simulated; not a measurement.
{"series": "Guests on O's site in SnO2 (P4_2/mnm)", "what_changes": "the guest", "about": "These values are gathered from the members' own records, and the series may have further members that aren't given here. A pair of members is compared in the methods that have both. The methods disagree on it if two put it in opposite orders, each by more than any stated margin, and it's otherwise too close to tell if one is within that margin. Signs are counted likewise. A percentage is null where the mean size is within the margin. Agreement between methods doesn't show that they're right.", "quantities": [{"quantity": "the donor level, at which it stops being positive, in eV below the conduction-band bottom", "methods_and_checks": ["Each member is one guest atom in a supercell at one k-point, corrected for the cell's size, and usually by a larger cell in r²SCAN, which in narrow gaps has four. With VASP its structures were searched for in PBEsol and relaxed in r²SCAN, with rVV10 where that is named. The hybrids HSE06 and DD-RSH-CAM, in our DFT code, start mainly from those and from each other's, and r²SCAN's levels are set against HSE06's band edges, so the three aren't independent. Spin–orbit coupling is left out. Where an element has several sites, members may be on different ones. A value that isn't settled is left out, and the members' own records have further doubts. On 104 measured levels r²SCAN was 14% of the gap off on average, which passed our mark. It missed on 3d metals on a site and in Ge. On 105 measured levels HSE06 was 13% of the gap off on average, which passed our mark. It missed on 3d metals on a site, on interstitials and in Ge. On 98 measured levels DD-RSH-CAM was 16% of the gap off on average, which passed our mark. It missed on 3d metals on a site, on interstitials, in Ge, on single acceptors, on interstitial hydrogen and on 3d metals. The tests of the method as it's run here weren't blind: the calculation, and our rules for which values count, were refined after results on those cases had been seen, though nothing was fitted to them. In earlier blind tests against measurement, all three passed our mark on hydrogen and missed it on single donors, and r²SCAN passed it on 3d metals and missed it on single acceptors. A level in the gap is never negative, so the tally of signs says nothing here."], "members": [{"member": "H", "note": "A hydrogen-like model gives it in each method.", "r²SCAN": 0.02, "HSE06": 0.03, "DD-RSH-CAM": 0.03}, {"member": "B", "note": "A hydrogen-like model gives it in HSE06. None is counted, though there may be one, in r²SCAN. It isn't settled in DD-RSH-CAM.", "HSE06": 0.03}, {"member": "F", "note": "A hydrogen-like model gives it in each method.", "r²SCAN": 0.02, "HSE06": 0.03, "DD-RSH-CAM": 0.03}, {"member": "Si", "note": "None is counted, though there may be one, in r²SCAN. It isn't settled in HSE06 and DD-RSH-CAM. It was also given starting structures that our other runs suggested, which other members may have lacked."}, {"member": "P", "note": "It is (+2/0) in DD-RSH-CAM. A hydrogen-like model gives it in HSE06. It isn't settled in r²SCAN. It was also given starting structures that our other runs suggested, which other members may have lacked.", "HSE06": 0.03, "DD-RSH-CAM": 0.21}, {"member": "S", "note": "It is (+4/0) in each method. It was also given starting structures that our other runs suggested, which other members may have lacked.", "r²SCAN": 1.52, "HSE06": 1.46}, {"member": "Cl", "note": "A hydrogen-like model gives it in each method.", "r²SCAN": 0.02, "HSE06": 0.03, "DD-RSH-CAM": 0.03}, {"member": "As", "r²SCAN": 0.22, "HSE06": 0.19, "DD-RSH-CAM": 0.55}, {"member": "Se", "note": "It isn't settled in HSE06 and DD-RSH-CAM.", "r²SCAN": 1.35}, {"member": "Br", "note": "A hydrogen-like model gives it in each method.", "r²SCAN": 0.02, "HSE06": 0.03, "DD-RSH-CAM": 0.03}]}, {"quantity": "the acceptor level, at which it turns negative, in eV above the valence-band top", "methods_and_checks": ["Each member is one guest atom in a supercell at one k-point, corrected for the cell's size, and usually by a larger cell in r²SCAN, which in narrow gaps has four. With VASP its structures were searched for in PBEsol and relaxed in r²SCAN, with rVV10 where that is named. The hybrids HSE06 and DD-RSH-CAM, in our DFT code, start mainly from those and from each other's, and r²SCAN's levels are set against HSE06's band edges, so the three aren't independent. Spin–orbit coupling is left out. Where an element has several sites, members may be on different ones. A value that isn't settled is left out, and the members' own records have further doubts. On 104 measured levels r²SCAN was 14% of the gap off on average, which passed our mark. It missed on 3d metals on a site and in Ge. On 105 measured levels HSE06 was 13% of the gap off on average, which passed our mark. It missed on 3d metals on a site, on interstitials and in Ge. On 98 measured levels DD-RSH-CAM was 16% of the gap off on average, which passed our mark. It missed on 3d metals on a site, on interstitials, in Ge, on single acceptors, on interstitial hydrogen and on 3d metals. The tests of the method as it's run here weren't blind: the calculation, and our rules for which values count, were refined after results on those cases had been seen, though nothing was fitted to them. In earlier blind tests against measurement, all three passed our mark on hydrogen and missed it on single donors, and r²SCAN passed it on 3d metals and missed it on single acceptors. A level in the gap is never negative, so the tally of signs says nothing here."], "members": [{"member": "H", "note": "None is counted, though there may be one, in each method."}, {"member": "B", "note": "None was found in HSE06. None is counted, though there may be one, in r²SCAN. It isn't settled in DD-RSH-CAM."}, {"member": "N", "note": "It was also given starting structures that our other runs suggested, which other members may have lacked.", "r²SCAN": 2.59, "HSE06": 2.48, "DD-RSH-CAM": 3.68}, {"member": "F", "note": "None is counted, though there may be one, in each method."}, {"member": "Si", "note": "None is counted, though there may be one, in r²SCAN. It isn't settled in HSE06 and DD-RSH-CAM. It was also given starting structures that our other runs suggested, which other members may have lacked."}, {"member": "P", "note": "It isn't settled in r²SCAN and HSE06. It was also given starting structures that our other runs suggested, which other members may have lacked.", "DD-RSH-CAM": 4.0}, {"member": "S", "note": "None is counted, though there may be one, in each method. It was also given starting structures that our other runs suggested, which other members may have lacked."}, {"member": "Cl", "note": "None is counted, though there may be one, in each method."}, {"member": "As", "note": "None is counted, though there may be one, in r²SCAN and HSE06.", "DD-RSH-CAM": 4.02}, {"member": "Br", "note": "None is counted, though there may be one, in each method."}]}, {"quantity": "formation energy from the elements at 0 K, with the Fermi level in mid-gap, in eV", "methods_and_checks": ["The guest comes from its element at 0 K, and any atom that it replaces returns to its own, so no compound limits their chemical potentials. The Fermi level is in the middle of HSE06's gap, and each method has its own lowest charge there. The elements have r²SCAN's structures and magnetic orders in each method, but for weak moments and moves worth under 0.05 eV, and any change that r²SCAN found in a larger supercell is added in each. Unless it's noted otherwise, the r²SCAN and rev-vdW-DF2 values are VASP's, shifted by our DFT code's difference from it on single points in r²SCAN. The HSE06 value comes from the same code and supercells as its levels, with no dispersion forces. The rev-vdW-DF2 value comes from single points in VASP on r²SCAN's structures and spins, at each charge within 0.5 eV of the lowest in r²SCAN. HSE06's and rev-vdW-DF2's formation energies haven't been checked against measurements."], "members": [{"member": "H", "r²SCAN": 2.68, "HSE06": 2.51, "rev-vdW-DF2": 2.56}, {"member": "B", "note": "The charge in mid-gap is +5 in r²SCAN, +5 in HSE06, +3 in rev-vdW-DF2. The shift of VASP's values is 0.36 eV downwards.", "r²SCAN": 0.27, "HSE06": -0.1, "rev-vdW-DF2": -0.09}, {"member": "C", "note": "The shift of VASP's values is 0.36 eV downwards. It was also given starting structures that our other runs suggested, which other members may have lacked.", "r²SCAN": 4.37, "rev-vdW-DF2": 3.66}, {"member": "N", "note": "It was also given starting structures that our other runs suggested, which other members may have lacked.", "r²SCAN": 4.6, "rev-vdW-DF2": 4.7}, {"member": "F", "r²SCAN": -1.85, "HSE06": -1.85, "rev-vdW-DF2": -1.69}, {"member": "Si", "note": "The shift of VASP's values is 0.25 eV downwards. It was also given starting structures that our other runs suggested, which other members may have lacked.", "r²SCAN": 0.41, "rev-vdW-DF2": 0.02}, {"member": "P", "note": "The shift of VASP's values is 0.27 eV downwards. It was also given starting structures that our other runs suggested, which other members may have lacked.", "r²SCAN": 0.41, "HSE06": 0.02, "rev-vdW-DF2": 0.3}, {"member": "S", "note": "It was also given starting structures that our other runs suggested, which other members may have lacked.", "r²SCAN": 4.44, "HSE06": 4.18, "rev-vdW-DF2": 4.41}, {"member": "Cl", "r²SCAN": 2.35, "HSE06": 2.29, "rev-vdW-DF2": 2.35}, {"member": "As", "note": "The shift of VASP's values is 0.39 eV downwards.", "r²SCAN": 3.4, "HSE06": 3.16, "rev-vdW-DF2": 3.02}, {"member": "Br", "r²SCAN": 4.23, "HSE06": 4.0, "rev-vdW-DF2": 4.24}], "agreement": {"margin": 0.1, "all methods": {"on_each_member's_sign": {"agree": 8, "disagree": 0, "too_close_to_tell": 3}, "on_each_pair's_order": {"agree": 52, "disagree": 1, "too_close_to_tell": 2}}, "rev-vdW-DF2 against r²SCAN": {"on_each_member's_sign": {"agree": 9, "disagree": 0, "too_close_to_tell": 2}, "on_each_pair's_order": {"agree": 52, "disagree": 1, "too_close_to_tell": 2}, "mean_difference": -0.166, "mean_absolute_difference_as_percent_of_the_mean_size": 8.2, "mean_absolute_difference_in_changes_between_members_as_percent_of_their_mean_size": 11.9}, "HSE06 against r²SCAN": {"on_each_member's_sign": {"agree": 6, "disagree": 0, "too_close_to_tell": 2}, "on_each_pair's_order": {"agree": 28, "disagree": 0}, "mean_difference": -0.215, "mean_absolute_difference_as_percent_of_the_mean_size": 8.8, "mean_absolute_difference_in_changes_between_members_as_percent_of_their_mean_size": 6.2}}}, {"quantity": "its charge with the Fermi level in mid-gap", "methods_and_checks": ["Each member is one guest atom in a supercell at one k-point, corrected for the cell's size, and usually by a larger cell in r²SCAN, which in narrow gaps has four. With VASP its structures were searched for in PBEsol and relaxed in r²SCAN, with rVV10 where that is named. The hybrids HSE06 and DD-RSH-CAM, in our DFT code, start mainly from those and from each other's, and r²SCAN's levels are set against HSE06's band edges, so the three aren't independent. Spin–orbit coupling is left out. Where an element has several sites, members may be on different ones. A value that isn't settled is left out, and the members' own records have further doubts. On 104 measured levels r²SCAN was 14% of the gap off on average, which passed our mark. It missed on 3d metals on a site and in Ge. On 105 measured levels HSE06 was 13% of the gap off on average, which passed our mark. It missed on 3d metals on a site, on interstitials and in Ge. On 98 measured levels DD-RSH-CAM was 16% of the gap off on average, which passed our mark. It missed on 3d metals on a site, on interstitials, in Ge, on single acceptors, on interstitial hydrogen and on 3d metals. The tests of the method as it's run here weren't blind: the calculation, and our rules for which values count, were refined after results on those cases had been seen, though nothing was fitted to them. In earlier blind tests against measurement, all three passed our mark on hydrogen and missed it on single donors, and r²SCAN passed it on 3d metals and missed it on single acceptors. In the tallies, a charge of 0 or two equal charges count as too close to tell."], "members": [{"member": "H", "r²SCAN": 1.0, "HSE06": 1.0, "DD-RSH-CAM": 1.0}, {"member": "B", "r²SCAN": 5.0, "HSE06": 5.0}, {"member": "C", "note": "It was also given starting structures that our other runs suggested, which other members may have lacked.", "r²SCAN": 4.0}, {"member": "N", "note": "It was also given starting structures that our other runs suggested, which other members may have lacked.", "r²SCAN": 0.0}, {"member": "F", "r²SCAN": 1.0, "HSE06": 1.0, "DD-RSH-CAM": 1.0}, {"member": "Si", "note": "It was also given starting structures that our other runs suggested, which other members may have lacked.", "r²SCAN": 4.0}, {"member": "P", "note": "It was also given starting structures that our other runs suggested, which other members may have lacked.", "r²SCAN": 5.0, "HSE06": 5.0, "DD-RSH-CAM": 5.0}, {"member": "S", "note": "It was also given starting structures that our other runs suggested, which other members may have lacked.", "r²SCAN": 0.0, "HSE06": 0.0, "DD-RSH-CAM": 4.0}, {"member": "Cl", "r²SCAN": 1.0, "HSE06": 1.0, "DD-RSH-CAM": 1.0}, {"member": "As", "r²SCAN": 5.0, "HSE06": 5.0, "DD-RSH-CAM": 5.0}, {"member": "Br", "r²SCAN": 1.0, "HSE06": 1.0, "DD-RSH-CAM": 1.0}], "agreement": {"all methods": {"on_each_member's_sign": {"agree": 7, "disagree": 0, "too_close_to_tell": 1}, "on_each_pair's_order": {"agree": 15, "disagree": 4, "too_close_to_tell": 9}}, "HSE06 against r²SCAN": {"on_each_member's_sign": {"agree": 7, "disagree": 0, "too_close_to_tell": 1}, "on_each_pair's_order": {"agree": 19, "disagree": 0, "too_close_to_tell": 9}, "mean_difference": 0.0, "mean_absolute_difference_as_percent_of_the_mean_size": 0.0, "mean_absolute_difference_in_changes_between_members_as_percent_of_their_mean_size": 0.0}, "DD-RSH-CAM against r²SCAN": {"on_each_member's_sign": {"agree": 6, "disagree": 0, "too_close_to_tell": 1}, "on_each_pair's_order": {"agree": 10, "disagree": 4, "too_close_to_tell": 7}, "mean_difference": 0.571, "mean_absolute_difference_as_percent_of_the_mean_size": 28.6, "mean_absolute_difference_in_changes_between_members_as_percent_of_their_mean_size": 52.2}}}, {"quantity": "the distance from the guest to its nearest atom at that charge, in Å", "methods_and_checks": ["It is VASP's, in the first supercell, after a search in PBEsol, and wasn't checked against measurement. Each functional relaxes from the last one's structure, and stops once it's predicted to gain under 8 meV more (16 in r²SCAN, after its first step), so distances may be a few hundredths of an Å off its own minimum, or still the last one's."], "members": [{"member": "H", "r²SCAN": 2.12}, {"member": "B"}, {"member": "C", "note": "It was also given starting structures that our other runs suggested, which other members may have lacked.", "r²SCAN": 1.3}, {"member": "N", "note": "It was also given starting structures that our other runs suggested, which other members may have lacked.", "r²SCAN": 2.09}, {"member": "F", "r²SCAN": 2.19}, {"member": "Si", "note": "It was also given starting structures that our other runs suggested, which other members may have lacked."}, {"member": "P", "note": "It was also given starting structures that our other runs suggested, which other members may have lacked.", "r²SCAN": 1.52}, {"member": "S", "note": "It was also given starting structures that our other runs suggested, which other members may have lacked.", "r²SCAN": 2.29}, {"member": "Cl", "r²SCAN": 2.33}, {"member": "As"}, {"member": "Br", "r²SCAN": 2.42}]}]}